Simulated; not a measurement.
{"formula": "Ba3Ca2Si2N6", "space_group": "C2/c", "property": "point defect", "of": {"defect": "Pm on Ca's site"}, "method": {"name": "HSE06 supercell at one k-point, with the atoms held where r²SCAN left them after a search in PBEsol, and corrected for its size, with the 4f electrons of Pm held in the core, as many as Pm³⁺ has", "program": "VASP 6.6.1, with our DFT code for the band gap and the permittivities, and pydefect 0.10.1 for the correction", "known_error": "This sort of defect wasn't checked systematically, but donors' levels deeper than 0.1 eV were 0.3 eV from measured ones on average, and anion vacancies' 0.5 eV; any level at which the 4f shell of Pm gains or loses an electron is missing, and so is any charge that needs one."}, "notes": ["Charges from +1 to −1 were calculated, in a supercell of 78 atoms whose images lie 10.1 Å apart. There, at one mean-value k-point, away from Γ, VASP relaxed eleven defect structures with PBEsol, and then, with r²SCAN, the best at each charge that the defect held. A relaxation stops, often at its first step in the second functional, once it is predicted to gain under 4 meV more in the first or 8 meV in the second, and that gain is counted. One that runs out of steps may have up to 50 meV left. The size correction (after Kumagai and Oba) uses a static permittivity of 16.4 to 19.9 by axis.", "Only the nearest neighbours are listed, so longer bonds may be left out.", "The remaining notes are on the crystal's structure and ground state.", "The gap in r²SCAN is typically 20 to 30% too narrow, by our tests."], "caution": "Some of these results are doubtful; see the notes after them.", "values": {"host_band_gap_eV": 2.63, "stable_charges": [1, 0], "further_charges_may_be_stable": true, "transition_levels": [{"charges": "+1/0", "above_valence_band_eV": 2.27, "below_conduction_band_eV": 0.36}]}, "structure": {"cell": {"a": 10.06, "b": 6.833, "c": 13.288, "beta": 101.51}, "sites": [["Ba", "4e", 0, 0.0964, 0.25], ["Ba", "8f", 0.0599, 0.2373, 0.9923], ["Ca", "8f", 0.152, 0.4406, 0.7174], ["Si", "8f", 0.221, 0.3511, 0.4205], ["N", "8f", 0.0637, 0.4535, 0.3707], ["N", "8f", 0.1671, 0.1036, 0.6613], ["N", "8f", 0.2126, 0.0908, 0.4461]], "relaxed_in": "r²SCAN", "starting_structure": "a calculated one from the Materials Project"}, "ground_state": {"method": "r²SCAN", "program": "our DFT code", "energy_above_hull_meV_per_atom": 0, "magnetic_order": "none"}, "notes_on_the_results": {"notes": ["VASP then ran HSE06 on four of the defect's structures and on the perfect cell, with the atoms held. Those are the states that were stable in r²SCAN or might become so, and the hybrid hasn't tested any other charge. The valence-band top is the perfect cell's highest level, moved by r²SCAN's step from its k-point to the true top, and the gap of 2.6 eV is HSE06's by our DFT code.", "As the Fermi level rises through the gap, the defect's charge goes from +1 to 0. (+1/0) lies 2.27 eV above the valence-band top and 0.36 eV below the conduction-band bottom. No negative state was found to be stable in the gap (but no starting structure put a second electron into the first one's distortion).", "Counting from the valence-band top, the study from r²SCAN's energies, in the same gap, has (+1/0) at 2.16 eV. That study's energy at a charge of 0 isn't plain r²SCAN's, whose self-interaction tends to spread a carrier. The trapped electron's energy is taken from its orbital, as calculated in the same structure without that carrier. Not all of that study's levels are settled.", "At a charge of +1, it has 5 N at 2.31 to 2.68 Å, where Ca had 5 N at 2.36 to 2.79 Å. At a charge of 0, with one unpaired electron and 57% of the atoms' spin on one Pm, it has 5 N at 2.34 to 2.87 Å, where Ca had 5 N at 2.36 to 2.79 Å.", "With self-interaction taken out, the study in r²SCAN traps an electron 0.47 eV from the conduction-band bottom, at a charge of 0. Methods can differ by half an eV or more on such a carrier, even on one structure.", "The 4f electrons of Pm are held in the core, so any band edge, level or trapping that they would bring is left out. At a charge of −1 the extra electrons spread widely from each of the search's usual starting structures that settled in PBEsol, whose conduction band lies too low. So four distorted starting structures were relaxed again at a k-point where that band lies 0.31 eV higher. The lowest structure that kept those electrons localised was relaxed in r²SCAN at the usual k-point, and kept them there too.", "HSE06 often makes so wide a gap too narrow, by a few tenths of an eV or, in the widest, by over 2 eV, so levels may lie further from one edge or both than is given, and one just inside the true gap may be missed."]}, "run_times": {"this_property": ["Our DFT code, r²SCAN single point (26 atoms, 24 k-points): 15 s on 4 vCPUs (AMD EPYC).", "Our DFT code, HSE06 single point with band energies (26 atoms, 30 k-points, bands at 2 k-points): 3.7 min on 16 vCPUs (AMD EPYC).", "Our DFT code, r²SCAN single point with band energies (26 atoms, 42 k-points, bands at 4 k-points): 9 s on 16 vCPUs (AMD EPYC).", "Our DFT code, r²SCAN DFPT Γ-point phonons, permittivity and Born charges with their ground state (26 atoms, 36 k-points, further k-points of its own for the field's response): 2.3 min on 16 vCPUs (AMD EPYC).", "pydefect, finite-size charge corrections, 19 runs: 2 to 5 s each on 4 vCPUs, summing to 47 s.", "Its runs, timed or not, include those on the perfect crystal, and the semilocal search for the defect's structures."]}}